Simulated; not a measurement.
{"material": "amorphous SiO₂/largely crystalline HfO₂ with an oxide layer of 75% Sc and 25% Zr", "family": "dipole layers between amorphous silica and largely crystalline hafnia", "design": {"dopant": "Sc", "codopant": "Zr", "share": 25}, "added_cations_1e14_per_cm2": {"Sc": 5.44, "Zr": 1.81}, "method": "Learned potentials made this structure. NEP89 quenched the two films, and PET-MAD relaxed them, and then, with every mass set to 25 u, melted the middle of the stack at 5000 K, held it at 3200 K for 4.5 ps, cooled it to 1400 K in 9 ps and then to 100 K, and relaxed it. r²SCAN at 500 eV (PAW, Γ point, dipole correction) then relaxed it for up to 12 steps, towards 0.12 eV/Å. Atoms tagged 0 stayed where the potentials put them, and those tagged 2 moved as one body. The undoped stacks' and crystalline oxides' values were calculated beforehand in the DFT code, with the same PAW files. A threshold shift is the vacuum step of a blank, which is the same stack with a layer of HfO₂, less this stack's.", "check_against_measurements": "This method missed its check: for six elements, differences between mean shifts were 0.32 V off, where 0.25 was allowed and predicting no change gives 0.44. That supports a large change's direction, and not its size. The other quantities are unchecked. Measured with Sc alone, in other stacks: −0.05 V for a whole film of its oxide, with fixed charge taken out (Adachi et al., ECS Transactions 11(4), 157, 2007). No measured shift was compared for Zr.", "limits": "There is no silicon channel, gate metal or fixed charge, and the layer was put at the interface by hand. The potentials have no explicit long-range electrostatics. PET-MAD's energies favour large dipoles more than r²SCAN's do, so it probably exaggerates differences between layers. The slab's free faces can set its gap. The melt's height is fixed by an assumed volume for each oxide, which the added thickness mostly repeats.", "note": "This is one small glass. Its step scatters from glass to glass by 0.6 to 1.2 V, depending on the layer, so only the mean of many is a prediction. A state's shares are as the DFT code divides it among the atoms, and another division would give other shares.", "zero_of_the_shifts": "The blank only adds HfO₂ to HfO₂, which should shift nothing, yet its vacuum step lies 0.26 ± 0.05 V from that of the stack with no layer, for an unknown cause. So the zero of these shifts is unsure by about that much, and those from the blank were mostly more negative than the measured ones. This layer's mean shift is negative from the blank and positive from the stack with no layer, so the calculation doesn't show which way it moves a threshold.", "threshold_shift_of_all_cells_V": {"mean": -0.124, "standard_error": 0.065, "cells": 127, "mean_from_the_stack_with_no_layer": 0.14}, "r2SCAN": {"vacuum_step_hafnia_less_silica_eV": -0.989, "slab_gap_eV": 4.35, "highest_filled_state_shares": {"O": 0.95, "Si": 0.0, "Hf": 0.04, "Sc": 0.0, "Zr": 0.0}, "lowest_empty_state_shares": {"O": 0.33, "Si": 0.02, "Hf": 0.11, "Sc": 0.37, "Zr": 0.17}, "threshold_shift_V": -0.713, "largest_force_left_eV_per_angstrom": 0.436, "dopants": {"Sc": {"effective_coordination_number": 4.32, "oxygen_bond_angstrom": 2.051, "share_of_its_oxygens_on_Si": 0.5, "share_of_its_oxygens_on_Hf": 0.5}, "Zr": {"effective_coordination_number": 5.38, "oxygen_bond_angstrom": 2.094, "share_of_its_oxygens_on_Si": 0.33, "share_of_its_oxygens_on_Hf": 0.56}}, "Si_O_Si_bridges": 41, "oxygens_on_one_Si": 14, "O_O_bonds": 0}, "structure_from_the_learned_potentials": {"cell_angstrom": [10.5, 10.5, 29.0], "elements": "O O O O O Si Si Si Si O Si Si O O O O O O O O Si Si O O Si Si O O O O Si O O Si Si O O Si O O Si Si Si Si O Si O O O O O O Si Si O O O Si O O O O O Si O O O O O Si O O Hf O Hf Hf Hf Hf O O O O O O O O O O O Hf O O O O O O O O O O O O O O Hf Hf Hf O O O O O Hf Hf Hf O O O O O Hf Hf Hf Hf Hf Hf O Hf O Hf Hf O O O O O Hf Hf O O Hf O O O Sc Sc Sc O Sc O O O Sc Zr Zr O O O Sc O O O O O O", "tags": "011010011110010011100101011000111100001111111011100001110000000000111001221111211121211221222121121212211212212121211212122122221122111121222112111111111111111111111", "positions_angstrom": [[1.5, 6.109, 8.774], [2.603, 2.967, 15.143], [0.14, 1.326, 11.83], [9.453, 1.032, 5.447], [0.974, 6.159, 15.777], [4.208, 8.184, 6.452], [9.647, 2.476, 6.242], [10.454, 4.916, 15.289], [0.553, 8.289, 12.488], [3.958, 9.438, 10.806], [8.764, 4.368, 9.186], [3.072, 6.487, 8.64], [7.533, 4.379, 8.143], [8.987, 10.231, 16.099], [8.498, 3.562, 5.828], [2.8, 2.696, 7.766], [2.137, 1.599, 10.026], [2.254, 2.637, 12.492], [1.957, 8.399, 11.7], [9.347, 2.106, 7.805], [7.524, 4.675, 6.557], [2.064, 3.624, 13.748], [7.769, 8.031, 7.886], [6.397, 7.123, 15.739], [6.704, 9.218, 7.916], [10.458, 5.975, 8.574], [10.039, 4.466, 8.102], [3.265, 4.152, 5.682], [8.193, 6.123, 6.172], [9.105, 8.671, 5.646], [1.253, 2.348, 11.198], [5.654, 4.512, 14.161], [9.098, 0.49, 9.95], [6.503, 0.425, 12.695], [9.963, 10.041, 5.958], [0.976, 9.902, 5.439], [5.645, 8.907, 6.73], [2.952, 1.328, 8.631], [5.834, 0.673, 11.221], [8.111, 0.528, 12.441], [7.302, 4.183, 11.798], [3.462, 8.006, 11.337], [9.439, 0.286, 11.529], [6.368, 2.984, 14.228], [0.507, 4.278, 13.803], [2.338, 2.895, 6.209], [0.146, 6.769, 12.368], [3.546, 6.793, 10.196], [5.753, 4.382, 11.427], [3.351, 7.867, 7.805], [0.69, 3.065, 6.077], [9.98, 10.101, 7.58], [4.397, 5.188, 6.32], [5.079, 10.312, 10.081], [5.993, 9.193, 9.36], [7.544, 3.165, 13.093], [5.934, 4.643, 6.117], [2.359, 10.478, 6.054], [3.961, 5.355, 7.888], [3.424, 9.337, 5.632], [2.252, 0.192, 7.686], [2.692, 1.472, 5.459], [4.458, 0.77, 8.894], [8.807, 7.499, 6.779], [10.143, 7.243, 7.642], [4.354, 6.725, 5.705], [9.382, 5.838, 9.842], [2.98, 4.966, 13.714], [8.244, 3.592, 10.516], [9.003, 0.622, 8.362], [7.481, 0.161, 7.932], [8.96, 5.481, 15.156], [3.984, 5.009, 23.132], [5.134, 3.258, 23.557], [8.332, 8.507, 19.525], [5.752, 3.172, 17.95], [0.364, 6.703, 18.274], [10.298, 10.344, 17.489], [10.384, 3.267, 23.561], [6.852, 10.219, 19.897], [4.374, 1.401, 17.454], [4.437, 5.061, 17.44], [2.692, 3.265, 23.508], [9.361, 3.294, 19.74], [5.455, 5.009, 21.743], [1.642, 3.29, 19.906], [9.571, 8.254, 17.649], [5.454, 8.511, 21.741], [10.381, 10.266, 23.556], [5.655, 10.236, 18.12], [7.939, 10.265, 23.506], [7.981, 8.514, 21.549], [5.455, 1.512, 21.738], [9.366, 10.224, 19.424], [2.689, 10.262, 23.504], [6.99, 8.45, 18.03], [9.619, 1.687, 17.886], [2.733, 1.517, 21.549], [1.795, 1.82, 17.791], [2.732, 8.516, 21.544], [0.172, 3.62, 16.194], [5.131, 10.261, 23.554], [5.129, 6.759, 23.556], [6.948, 5.056, 17.758], [5.575, 6.787, 18.176], [1.32, 10.267, 22.031], [2.938, 1.469, 19.4], [7.982, 5.013, 21.551], [10.38, 6.764, 23.557], [3.491, 9.809, 15.09], [7.937, 6.768, 23.507], [4.123, 6.674, 19.577], [6.573, 3.261, 22.031], [8.281, 1.527, 19.46], [1.323, 3.268, 22.033], [1.676, 10.239, 19.801], [6.802, 6.684, 19.854], [7.984, 1.517, 21.55], [4.16, 10.321, 19.536], [7.941, 3.265, 23.508], [3.079, 4.924, 19.448], [3.982, 8.51, 23.129], [9.232, 8.514, 23.134], [8.251, 5.023, 19.457], [6.569, 6.761, 22.032], [9.235, 5.014, 23.135], [2.688, 6.766, 23.5], [3.987, 1.511, 23.132], [1.594, 6.801, 19.9], [0.316, 3.309, 18.178], [6.57, 10.262, 22.031], [0.204, 8.516, 21.744], [0.586, 3.75, 10.83], [6.819, 3.35, 19.762], [3.558, 7.155, 15.45], [6.628, 3.131, 15.848], [9.236, 1.516, 23.136], [2.943, 8.566, 19.378], [0.205, 1.52, 21.745], [2.733, 5.011, 21.547], [1.318, 6.765, 22.028], [4.45, 8.488, 17.882], [1.823, 5.043, 17.908], [0.203, 5.015, 21.742], [7.113, 5.236, 15.645], [9.982, 5.101, 11.924], [4.627, 5.417, 12.654], [6.853, 1.47, 18.038], [7.892, 8.692, 16.219], [6.119, 9.77, 16.088], [1.751, 8.171, 17.7], [9.405, 6.797, 19.783], [2.833, 1.191, 16.092], [1.965, 8.474, 15.587], [5.081, 8.626, 14.794], [9.969, 9.291, 11.812], [4.194, 3.211, 19.336], [8.073, 5.498, 12.257], [2.949, 5.315, 15.971], [5.818, 1.524, 13.764], [4.32, 7.422, 12.607], [1.348, 10.341, 16.242], [0.778, 8.647, 14.052], [6.128, 9.483, 13.316], [9.69, 5.088, 18.01]]}, "structure_after_r2SCAN": {"cell_angstrom": [10.5, 10.5, 29.0], "elements": "O O O O O Si Si Si Si O Si Si O O O O O O O O Si Si O O Si Si O O O O Si O O Si Si O O Si O O Si Si Si Si O Si O O O O O O Si Si O O O Si O O O O O Si O O O O O Si O O Hf O Hf Hf Hf Hf O O O O O O O O O O O Hf O O O O O O O O O O O O O O Hf Hf Hf O O O O O Hf Hf Hf O O O O O Hf Hf Hf Hf Hf Hf O Hf O Hf Hf O O O O O Hf Hf O O Hf O O O Sc Sc Sc O Sc O O O Sc Zr Zr O O O Sc O O O O O O", "tags": "011010011110010011100101011000111100001111111011100001110000000000111001221111211121211221222121121212211212212121211212122122221122111121222112111111111111111111111", "positions_angstrom": [[1.5, 6.109, 8.774], [3.251, 3.017, 14.724], [0.105, 1.546, 11.795], [9.453, 1.032, 5.447], [1.59, 5.998, 15.41], [4.208, 8.184, 6.452], [9.647, 2.476, 6.242], [11.016, 4.804, 14.968], [0.713, 8.218, 12.49], [3.898, 9.433, 10.784], [8.857, 4.299, 9.051], [3.072, 6.487, 8.64], [7.533, 4.379, 8.143], [9.599, 10.132, 15.8], [8.498, 3.562, 5.828], [2.8, 2.696, 7.766], [2.05, 1.46, 9.946], [2.5, 2.418, 12.257], [2.384, 8.25, 12.434], [9.347, 2.106, 7.805], [7.524, 4.675, 6.557], [2.506, 3.565, 13.363], [7.769, 8.031, 7.886], [6.942, 6.816, 15.327], [6.704, 9.218, 7.916], [10.472, 5.971, 8.54], [10.095, 4.484, 7.97], [3.265, 4.152, 5.682], [8.193, 6.123, 6.172], [9.105, 8.671, 5.646], [1.336, 2.345, 11.098], [5.846, 4.258, 13.842], [9.204, 0.426, 9.925], [6.674, 0.253, 12.505], [9.963, 10.041, 5.958], [0.976, 9.902, 5.439], [5.645, 8.907, 6.73], [2.952, 1.328, 8.631], [5.946, 0.636, 11.09], [8.29, 0.34, 12.37], [7.556, 3.943, 11.566], [3.66, 7.959, 11.412], [9.632, 0.305, 11.483], [6.546, 2.747, 13.913], [0.972, 4.272, 13.427], [2.338, 2.895, 6.209], [0.348, 6.849, 11.799], [3.485, 6.822, 10.211], [6.084, 4.255, 11.029], [3.351, 7.867, 7.805], [0.69, 3.065, 6.077], [9.98, 10.101, 7.58], [4.397, 5.188, 6.32], [5.065, 10.281, 10.052], [5.952, 9.141, 9.333], [7.652, 2.791, 12.722], [5.934, 4.643, 6.117], [2.359, 10.478, 6.054], [3.961, 5.355, 7.888], [3.424, 9.337, 5.632], [2.252, 0.192, 7.686], [2.692, 1.472, 5.459], [4.458, 0.77, 8.894], [8.807, 7.499, 6.779], [10.143, 7.243, 7.642], [4.354, 6.725, 5.705], [9.382, 5.758, 9.774], [3.346, 4.898, 13.04], [8.549, 3.401, 10.349], [9.003, 0.622, 8.362], [7.481, 0.161, 7.932], [9.567, 5.459, 14.788], [4.759, 4.806, 22.526], [5.909, 3.055, 22.95], [9.092, 8.309, 18.917], [6.467, 2.979, 17.45], [1.122, 6.528, 17.699], [11.1, 10.155, 17.008], [11.159, 3.064, 22.954], [7.619, 10.0, 19.276], [5.064, 1.185, 16.874], [5.168, 4.838, 16.925], [3.467, 3.062, 22.901], [10.105, 3.112, 19.178], [6.23, 4.806, 21.137], [2.411, 3.078, 19.31], [10.353, 8.074, 17.088], [6.228, 8.308, 21.134], [11.156, 10.064, 22.949], [6.45, 10.039, 17.471], [8.714, 10.062, 22.9], [8.756, 8.312, 20.943], [6.23, 1.309, 21.132], [10.134, 10.021, 18.912], [3.464, 10.059, 22.897], [7.779, 8.222, 17.403], [10.398, 1.482, 17.387], [3.508, 1.314, 20.942], [2.502, 1.547, 17.198], [3.506, 8.313, 20.937], [0.771, 3.406, 15.688], [5.906, 10.058, 22.947], [5.904, 6.556, 22.949], [7.7, 4.839, 17.171], [6.375, 6.599, 17.553], [2.094, 10.064, 21.424], [3.71, 1.237, 18.784], [8.757, 4.81, 20.945], [11.155, 6.561, 22.95], [4.073, 9.569, 14.687], [8.712, 6.565, 22.9], [4.894, 6.511, 18.958], [7.348, 3.058, 21.425], [9.026, 1.313, 18.874], [2.098, 3.065, 21.426], [2.436, 10.036, 19.184], [7.575, 6.494, 19.256], [8.759, 1.314, 20.944], [4.935, 10.086, 18.91], [8.716, 3.062, 22.902], [3.864, 4.737, 18.871], [4.757, 8.307, 22.523], [10.007, 8.311, 22.528], [9.005, 4.837, 18.864], [7.344, 6.558, 21.425], [10.01, 4.811, 22.529], [3.463, 6.563, 22.893], [4.762, 1.308, 22.525], [2.382, 6.609, 19.28], [1.056, 3.099, 17.662], [7.345, 10.06, 21.424], [0.978, 8.313, 21.138], [0.857, 3.804, 10.675], [7.578, 3.158, 19.206], [4.062, 6.929, 14.956], [7.149, 2.952, 15.404], [10.011, 1.313, 22.529], [3.74, 8.368, 18.751], [0.98, 1.317, 21.138], [3.508, 4.808, 20.94], [2.093, 6.562, 21.422], [5.212, 8.28, 17.195], [2.587, 4.815, 17.347], [0.978, 4.812, 21.136], [7.696, 5.014, 15.042], [10.245, 5.075, 11.793], [5.061, 5.352, 12.273], [7.581, 1.292, 17.466], [8.797, 8.479, 15.576], [6.911, 9.545, 15.499], [2.459, 8.106, 17.094], [10.174, 6.605, 19.202], [3.494, 1.001, 15.482], [2.439, 8.269, 14.989], [5.634, 8.347, 14.498], [10.476, 9.452, 11.752], [4.933, 2.988, 18.809], [8.276, 5.19, 12.312], [3.647, 5.065, 15.523], [5.909, 1.278, 13.621], [4.826, 7.334, 12.344], [1.9, 10.21, 15.468], [0.53, 8.256, 14.092], [6.392, 9.241, 12.88], [10.464, 4.906, 17.454]]}, "run_times": ["melt and quench of 2 cells with the learned potential PET-MAD, 64 runs (165 atoms): 1,986 to 4,777 s each on 4 vCPUs (AMD EPYC, Intel Xeon).", "r²SCAN relaxation, 128 runs (165 atoms): 116 to 967 s each on 16 vCPUs (AMD EPYC, Intel Xeon).", "HSE06 single point, 4 runs (165 atoms): 430 to 681 s each on 16 vCPUs (AMD EPYC)."]}